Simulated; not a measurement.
{"material": "YPt₃ on diamond(111)", "family": "contacts to diamond", "design": {"semiconductor": "diamond", "face": "(111)", "contact": "YPt3", "termination": null}, "name": "YPt₃ on diamond(111)", "semiconductor": "diamond", "semiconductor_face": "(111)", "contact": "YPt3", "contact_structure": "relaxed from COD 1537937", "contact_space_group": "Pm-3m", "spin": "none, so any magnetic order is left out", "terminating_element": null, "segregated_element": null, "method": "Periodic cells of alternating semiconductor and contact, each with two interfaces and its own orientation of the contact, which takes the strain. The learned potential PET-MAD chose each cell's endings and arrangement. Our DFT code then relaxed all but the semiconductor's middle in r²SCAN (PAW, 480 eV). A barrier joins r²SCAN's Fermi level to the bulk's HSE06 band edges through the electrostatic potential in that middle, with spin–orbit coupling in the valence edge. It and the interface energy are means of the cell's two interfaces. The interface energy is against the bulk semiconductor and the strained contact, whose strain energy is the learned potential's, at the chemical potentials given, which are in the middle of any range that is left free, and against the pure element for any added atoms. That with no reservoir has each cell at the potentials that favour it least, of those that the two crystals allow. A relaxation has settled once its forces are under 0.12 eV/Å and the next step promises under 0.03 eV, or once they are under 0.35 eV/Å and two steps have gained under 0.03 eV.", "check_against_measurements": {"summary": "This method failed its comparison with measurements on such contacts. Against published hole barriers of 38 contacts on bare or terminated diamond, it was 0.62 eV off (root mean square), and 0.31 eV too high on average. The difference between two contacts or terminations was 0.66 eV off, which ties with the 0.67 eV of predicting none. Compounds and interface energies are unchecked. That comparison came before terminated faces were made to keep their order, and a rerun of most of those cases was no better. The calculated gap is 5.30 eV, against a measured 5.47 (as quoted by Baumann and Nemanich, Journal of Applied Physics 83, 2072, 1998). So these values are this method's, and aren't known to be a real contact's.", "properties": {}}, "notes": ["with one cell, the barrier is that of the arrangement found, and another search could give a different one", "every interface is clean and at 0 K; the search lets the outer 3 to 4 Å of each crystal mix, which for a reactive metal can take up most or all of the contact, as that may be only 11 Å thick", "the search is short and can miss the lowest arrangement, and the barriers have no image lowering or band bending", "the k-mesh is shifted to leave out the zone's centre, so states at a band's very edge aren't sampled; a negative barrier means that the Fermi level lies in the band, and its size is rough", "VASP supplied the band edges' small steps from the k-mesh to the true extrema, and the spin–orbit shift"], "electron_barrier_eV": 4.16, "hole_barrier_eV": 1.14, "hse06_band_gap_eV": 5.3, "interface_energy_J_per_m2": 3.52, "interface_energy_with_no_reservoir_J_per_m2": 4.15, "values_are": "means over the cells", "cells_without_a_result": 0, "barrier_standard_error_eV": 0.14, "barrier_standard_error_is": "from the 0.14 eV by which such a contact's cells usually scatter", "chemical_potentials_against_the_elements_eV": {"C": 0.0, "Y": -2.14, "Pt": -0.71}, "cells": [{"contact_face": "(100)", "contact_strains_percent": [6.5, 2.4], "area_angstrom2": 54.9, "formula": "C200Pt30Y12", "electron_barrier_eV": 4.16, "hole_barrier_eV": 1.14, "interface_energy_J_per_m2": 3.52, "k_mesh": [6, 2, 1], "largest_force_eV_per_angstrom": 0.244, "relaxation_settled": true, "thickest_mixed_layer_angstrom": 0.0, "contact_atoms": 42, "contact_atoms_over_3.6_angstrom_from_the_semiconductors": 30, "structure_from_the_learned_potential": {"lattice_angstrom": [[0.0, 4.361, 0.0], [-12.589, 0.0, 0.0], [0.256, 0.888, 34.862]], "species": ["Pt", "Pt", "Pt", "Pt", "Pt", "Pt", "Y", "Pt", "Y", "Y", "Pt", "Pt", "C", "C", "C", "C", "C", "C", "C", "C", "C", "C", "C", "C", "C", "C", "C", "C", "C", "C", "C", "C", "C", "C", "C", "C", "C", "C", "C", "C", "C", "C", "C", "C", "C", "C", "C", "C", "C", "C", "C", "C", "C", "C", "C", "C", "C", "C", "C", "C", "C", "C", "C", "C", "C", "C", "C", "C", "C", "C", "C", "C", "C", "C", "C", "C", "C", "C", "C", "C", "C", "C", "C", "C", "C", "C", "C", "C", "C", "C", "C", "C", "C", "C", "C", "C", "C", "C", "C", "C", "C", "C", "C", "C", "C", "C", "C", "C", "C", "C", "C", "C", "C", "C", "C", "C", "C", "C", "C", "C", "C", "C", "C", "C", "C", "C", "C", "C", "C", "C", "C", "C", "C", "C", "C", "C", "C", "C", "C", "C", "C", "C", "C", "C", "C", "C", "C", "C", "C", "C", "C", "C", "C", "C", "C", "C", "C", "C", "C", "C", "C", "C", "C", "C", "C", "C", "C", "C", "C", "C", "C", "C", "C", "C", "C", "C", "C", "C", "C", "C", "C", "C", "C", "C", "C", "C", "C", "C", "C", "C", "C", "C", "C", "C", "C", "C", "C", "C", "C", "C", "C", "C", "C", "C", "C", "C", "C", "C", "C", "C", "C", "C", "Pt", "Pt", "Y", "Y", "Y", "Pt", "Pt", "Pt", "Pt", "Pt", "Pt", "Pt", "Pt", "Pt", "Pt", "Y", "Y", "Y", "Pt", "Pt", "Pt", "Pt", "Pt", "Pt", "Pt", "Pt", "Pt", "Y", "Y", "Y"], "cartesian_positions_angstrom": [[-10.086, 1.061, -14.569], [-12.189, 3.202, -14.519], [-7.994, 3.212, -14.519], [-1.717, 1.024, -14.487], [-5.874, 1.025, -14.488], [-3.798, 3.172, -14.458], [-10.092, 3.222, -12.615], [-12.141, 1.013, -12.588], [-5.936, 3.202, -12.589], [-1.664, 3.2, -12.588], [-8.042, 1.022, -12.583], [-3.8, 0.932, -12.48], [-7.562, 0.037, -10.555], [0.006, 0.031, -10.556], [-8.78, 2.131, -10.561], [-11.364, 2.134, -10.558], [-3.776, 2.146, -10.527], [-4.996, 0.035, -10.506], [-2.555, 0.031, -10.499], [-1.269, 2.183, -10.486], [-6.285, 2.187, -10.486], [-10.071, 4.346, -10.473], [-10.069, 2.884, -10.107], [-7.542, 2.904, -10.092], [-0.015, 2.9, -10.086], [-5.028, 2.906, -10.084], [-2.523, 2.906, -10.083], [-6.285, 0.751, -10.068], [-1.267, 0.748, -10.065], [-11.324, 0.708, -10.027], [-8.82, 0.708, -10.024], [-3.774, 0.735, -9.957], [-7.558, 2.915, -8.484], [-10.071, 2.884, -8.482], [0.008, 2.911, -8.48], [-6.29, 0.727, -8.472], [-1.262, 0.721, -8.467], [-8.803, 0.723, -8.466], [-5.031, 2.919, -8.466], [-11.329, 0.721, -8.462], [-2.528, 2.917, -8.463], [-3.775, 0.737, -8.429], [-6.296, 3.642, -7.972], [-8.812, 3.628, -7.98], [-11.329, 3.626, -7.975], [-1.256, 3.632, -7.972], [-12.586, 1.452, -7.972], [-7.552, 1.455, -7.973], [-10.065, 1.445, -7.967], [-5.034, 1.462, -7.959], [-2.516, 1.462, -7.956], [-3.78, 3.638, -7.954], [-6.298, 3.636, -6.42], [-8.812, 3.621, -6.428], [-1.255, 3.634, -6.42], [-7.549, 1.457, -6.423], [-11.32, 3.628, -6.424], [-10.073, 1.447, -6.422], [0.002, 1.452, -6.421], [-5.041, 1.459, -6.414], [-2.514, 1.462, -6.412], [-3.776, 3.636, -6.413], [-7.559, 4.362, -5.916], [-12.582, -0.003, -5.914], [-10.063, -0.007, -5.908], [-11.328, 2.177, -5.909], [-2.515, 0.004, -5.908], [-1.253, 2.182, -5.909], [-8.813, 2.172, -5.912], [-5.038, 0.002, -5.908], [-6.296, 2.185, -5.906], [-3.78, 2.184, -5.901], [-10.068, 4.354, -4.363], [-7.556, -0.001, -4.37], [-2.515, 0.004, -4.365], [-1.254, 2.184, -4.368], [-11.328, 2.178, -4.366], [0.004, 0.003, -4.368], [-8.811, 2.179, -4.37], [-3.773, 2.184, -4.361], [-6.297, 2.182, -4.364], [-5.037, 0.0, -4.366], [-3.778, 0.728, -3.853], [-5.037, 2.905, -3.852], [-1.254, 0.731, -3.855], [-2.512, 2.91, -3.853], [-11.326, 0.726, -3.854], [0.004, 2.909, -3.855], [-8.812, 0.727, -3.856], [-10.068, 2.902, -3.853], [-6.298, 0.728, -3.854], [-7.556, 2.908, -3.853], [-3.777, 0.727, -2.313], [-5.036, 2.907, -2.313], [-1.259, 0.727, -2.313], [-2.518, 2.907, -2.313], [-11.33, 0.727, -2.313], [0.0, 2.907, -2.313], [-8.812, 0.727, -2.313], [-10.071, 2.907, -2.313], [-6.294, 0.727, -2.313], [-7.553, 2.907, -2.313], [-2.518, 1.454, -1.799], [-3.777, 3.634, -1.799], [0.0, 1.454, -1.799], [-1.259, 3.634, -1.799], [-10.071, 1.454, -1.799], [-11.33, 3.634, -1.799], [-7.553, 1.454, -1.799], [-8.812, 3.634, -1.799], [-5.036, 1.454, -1.799], [-6.294, 3.634, -1.799], [-2.518, 1.454, -0.257], [-3.777, 3.634, -0.257], [0.0, 1.454, -0.257], [-1.259, 3.634, -0.257], [-10.071, 1.454, -0.257], [-11.33, 3.634, -0.257], [-7.553, 1.454, -0.257], [-8.812, 3.634, -0.257], [-5.036, 1.454, -0.257], [-6.294, 3.634, -0.257], [-1.259, 2.18, 0.257], [-2.518, 4.361, 0.257], [-11.33, 2.18, 0.257], [0.0, 4.361, 0.257], [-8.812, 2.18, 0.257], [-10.071, 4.361, 0.257], [-6.294, 2.18, 0.257], [-7.553, 4.361, 0.257], [-3.777, 2.18, 0.257], [-5.036, 4.361, 0.257], [-1.259, 2.18, 1.799], [-2.518, 4.361, 1.799], [-11.33, 2.18, 1.799], [0.0, 4.361, 1.799], [-8.812, 2.18, 1.799], [-10.071, 4.361, 1.799], [-6.294, 2.18, 1.799], [-7.553, 4.361, 1.799], [-3.777, 2.18, 1.799], [-5.036, 4.361, 1.799], [0.0, 2.907, 2.313], [-1.259, 0.727, 2.313], [-10.071, 2.907, 2.313], [-11.33, 0.727, 2.313], [-7.553, 2.907, 2.313], [-8.812, 0.727, 2.313], [-5.036, 2.907, 2.313], [-6.294, 0.727, 2.313], [-2.518, 2.907, 2.313], [-3.777, 0.727, 2.313], [-0.002, 2.906, 3.858], [-1.26, 0.725, 3.857], [-10.073, 2.912, 3.855], [-11.331, 0.73, 3.854], [-7.555, 2.906, 3.858], [-8.813, 0.729, 3.855], [-5.037, 2.905, 3.851], [-6.299, 0.725, 3.853], [-2.517, 2.902, 3.855], [-3.778, 0.724, 3.852], [-3.778, 3.631, 4.36], [-11.331, 3.64, 4.367], [-10.071, 1.458, 4.365], [-5.041, 1.45, 4.36], [-1.262, 3.633, 4.375], [-0.004, 1.449, 4.37], [-2.518, 1.446, 4.367], [-8.813, 3.639, 4.367], [-6.294, 3.634, 4.36], [-7.553, 1.453, 4.369], [-3.775, 3.626, 5.905], [-10.071, 1.469, 5.91], [-5.046, 1.45, 5.904], [-2.518, 1.449, 5.914], [-11.322, 3.643, 5.916], [-0.002, 1.443, 5.921], [-7.545, 1.449, 5.919], [-6.297, 3.643, 5.912], [-8.818, 3.63, 5.92], [-1.264, 3.631, 5.932], [-3.783, 2.17, 6.385], [-11.338, 2.184, 6.402], [-8.801, 2.178, 6.41], [-6.297, 2.196, 6.412], [-10.069, 0.027, 6.417], [-2.532, 4.352, 6.42], [-5.025, -0.002, 6.408], [-7.564, 4.348, 6.425], [-1.259, 2.18, 6.424], [-12.579, 4.344, 6.426], [-3.78, 2.182, 7.92], [-11.323, 2.196, 7.958], [-8.814, 2.188, 7.985], [-6.287, 2.173, 8.003], [-7.547, 0.002, 8.029], [-1.263, 2.154, 8.024], [-5.034, 0.012, 8.026], [-10.068, 0.016, 8.034], [-2.521, 4.36, 8.038], [-0.003, 0.005, 8.039], [-10.073, 2.914, 8.415], [-1.262, 0.718, 8.43], [-5.01, 2.896, 8.423], [-6.299, 0.732, 8.435], [-8.789, 0.753, 8.467], [-2.552, 2.867, 8.479], [-3.77, 0.767, 8.479], [-11.347, 0.774, 8.496], [-12.571, 2.871, 8.502], [-7.554, 2.877, 8.508], [-3.546, 1.987, 10.447], [-11.914, 1.929, 10.51], [-1.419, 4.08, 10.54], [-9.833, 4.111, 10.547], [-5.654, 4.121, 10.546], [-7.76, 2.028, 10.59], [-3.536, 4.097, 12.424], [-11.932, 4.079, 12.456], [-1.454, 1.901, 12.44], [-7.737, 4.173, 12.478], [-5.594, 1.925, 12.466], [-9.86, 1.913, 12.508], [-11.955, 1.911, 14.44], [-7.725, 1.928, 14.441], [-3.533, 1.909, 14.428], [-9.842, 4.098, 14.464], [-5.625, 4.101, 14.448], [-1.451, 4.091, 14.441], [-11.952, 4.1, 16.41], [-7.722, 4.098, 16.405], [-3.538, 4.09, 16.41], [-9.839, 1.927, 16.405], [-5.626, 1.918, 16.41], [-1.456, 1.913, 16.409], [-11.953, 1.924, 18.37], [-7.718, 1.925, 18.369], [-3.542, 1.913, 18.395], [-9.836, 4.112, 18.345], [-5.627, 4.094, 18.374], [-1.458, 4.092, 18.377]]}, "structure_relaxed_in_r2scan": {"lattice_angstrom": [[0.0, 4.361, 0.0], [-12.589, 0.0, 0.0], [0.259, 0.906, 34.746]], "species": ["Pt", "Pt", "Pt", "Pt", "Pt", "Pt", "Y", "Pt", "Y", "Y", "Pt", "Pt", "C", "C", "C", "C", "C", "C", "C", "C", "C", "C", "C", "C", "C", "C", "C", "C", "C", "C", "C", "C", "C", "C", "C", "C", "C", "C", "C", "C", "C", "C", "C", "C", "C", "C", "C", "C", "C", "C", "C", "C", "C", "C", "C", "C", "C", "C", "C", "C", "C", "C", "C", "C", "C", "C", "C", "C", "C", "C", "C", "C", "C", "C", "C", "C", "C", "C", "C", "C", "C", "C", "C", "C", "C", "C", "C", "C", "C", "C", "C", "C", "C", "C", "C", "C", "C", "C", "C", "C", "C", "C", "C", "C", "C", "C", "C", "C", "C", "C", "C", "C", "C", "C", "C", "C", "C", "C", "C", "C", "C", "C", "C", "C", "C", "C", "C", "C", "C", "C", "C", "C", "C", "C", "C", "C", "C", "C", "C", "C", "C", "C", "C", "C", "C", "C", "C", "C", "C", "C", "C", "C", "C", "C", "C", "C", "C", "C", "C", "C", "C", "C", "C", "C", "C", "C", "C", "C", "C", "C", "C", "C", "C", "C", "C", "C", "C", "C", "C", "C", "C", "C", "C", "C", "C", "C", "C", "C", "C", "C", "C", "C", "C", "C", "C", "C", "C", "C", "C", "C", "C", "C", "C", "C", "C", "C", "C", "C", "C", "C", "C", "C", "Pt", "Pt", "Y", "Y", "Y", "Pt", "Pt", "Pt", "Pt", "Pt", "Pt", "Pt", "Pt", "Pt", "Pt", "Y", "Y", "Y", "Pt", "Pt", "Pt", "Pt", "Pt", "Pt", "Pt", "Pt", "Pt", "Y", "Y", "Y"], "cartesian_positions_angstrom": [[-10.088, 1.007, -14.537], [-12.192, 3.145, -14.499], [-7.993, 3.159, -14.499], [-1.716, 1.014, -14.471], [-5.874, 1.018, -14.47], [-3.797, 3.209, -14.431], [-10.092, 3.176, -12.582], [-12.149, 0.942, -12.58], [-5.93, 3.187, -12.544], [-1.665, 3.184, -12.546], [-8.035, 0.952, -12.578], [-3.793, 0.975, -12.492], [-7.563, 0.028, -10.56], [0.011, 0.027, -10.561], [-8.783, 2.134, -10.554], [-11.358, 2.135, -10.55], [-3.777, 2.13, -10.539], [-5.003, 0.025, -10.507], [-2.549, 0.024, -10.505], [-1.255, 2.172, -10.479], [-6.296, 2.172, -10.476], [-10.068, 4.359, -10.461], [-10.07, 2.883, -10.101], [-7.554, 2.901, -10.091], [0.002, 2.901, -10.09], [-5.026, 2.898, -10.083], [-2.526, 2.898, -10.084], [-6.286, 0.735, -10.07], [-1.266, 0.733, -10.069], [-11.326, 0.712, -10.016], [-8.813, 0.712, -10.013], [-3.776, 0.722, -9.966], [-7.561, 2.915, -8.487], [-10.068, 2.894, -8.485], [0.007, 2.92, -8.486], [-6.292, 0.721, -8.479], [-1.261, 0.723, -8.479], [-8.81, 0.724, -8.465], [-5.029, 2.912, -8.475], [-11.332, 0.725, -8.466], [-2.525, 2.913, -8.475], [-3.776, 0.73, -8.44], [-6.296, 3.632, -7.982], [-8.814, 3.633, -7.972], [-11.323, 3.632, -7.977], [-1.26, 3.634, -7.982], [-12.591, 1.459, -7.976], [-7.55, 1.455, -7.974], [-10.071, 1.447, -7.967], [-5.04, 1.455, -7.965], [-2.514, 1.457, -7.964], [-3.777, 3.638, -7.958], [-6.296, 3.635, -6.428], [-8.812, 3.631, -6.422], [-1.257, 3.634, -6.428], [-7.554, 1.458, -6.423], [-11.329, 3.632, -6.426], [-10.071, 1.458, -6.422], [-0.001, 1.458, -6.426], [-5.039, 1.458, -6.419], [-2.515, 1.457, -6.418], [-3.778, 3.633, -6.413], [-7.552, 4.363, -5.914], [-12.588, 0.001, -5.917], [-10.071, 0.001, -5.915], [-11.33, 2.183, -5.909], [-2.514, -0.0, -5.911], [-1.258, 2.183, -5.911], [-8.813, 2.182, -5.905], [-5.04, 0.001, -5.91], [-6.296, 2.183, -5.911], [-3.777, 2.181, -5.905], [-10.073, 4.362, -4.37], [-7.554, 0.003, -4.368], [-2.516, -0.001, -4.367], [-1.257, 2.18, -4.369], [-11.329, 2.18, -4.367], [-0.001, -0.0, -4.371], [-8.814, 2.182, -4.363], [-3.776, 2.18, -4.364], [-6.296, 2.183, -4.369], [-5.037, 0.0, -4.366], [-3.776, 0.726, -3.854], [-5.036, 2.907, -3.854], [-1.258, 0.727, -3.854], [-2.516, 2.906, -3.854], [-11.332, 0.727, -3.855], [0.001, 2.907, -3.856], [-8.814, 0.728, -3.855], [-10.072, 2.91, -3.854], [-6.295, 0.73, -3.855], [-7.554, 2.91, -3.856], [-3.777, 0.727, -2.313], [-5.036, 2.907, -2.313], [-1.259, 0.727, -2.313], [-2.518, 2.907, -2.313], [-11.33, 0.727, -2.313], [0.0, 2.907, -2.313], [-8.812, 0.727, -2.313], [-10.071, 2.907, -2.313], [-6.294, 0.727, -2.313], [-7.553, 2.907, -2.313], [-2.518, 1.454, -1.799], [-3.777, 3.634, -1.799], [0.0, 1.454, -1.799], [-1.259, 3.634, -1.799], [-10.071, 1.454, -1.799], [-11.33, 3.634, -1.799], [-7.553, 1.454, -1.799], [-8.812, 3.634, -1.799], [-5.036, 1.454, -1.799], [-6.294, 3.634, -1.799], [-2.518, 1.454, -0.257], [-3.777, 3.634, -0.257], [0.0, 1.454, -0.257], [-1.259, 3.634, -0.257], [-10.071, 1.454, -0.257], [-11.33, 3.634, -0.257], [-7.553, 1.454, -0.257], [-8.812, 3.634, -0.257], [-5.036, 1.454, -0.257], [-6.294, 3.634, -0.257], [-1.259, 2.18, 0.257], [-2.518, 4.361, 0.257], [-11.33, 2.18, 0.257], [0.0, 4.361, 0.257], [-8.812, 2.18, 0.257], [-10.071, 4.361, 0.257], [-6.294, 2.18, 0.257], [-7.553, 4.361, 0.257], [-3.777, 2.18, 0.257], [-5.036, 4.361, 0.257], [-1.259, 2.18, 1.799], [-2.518, 4.361, 1.799], [-11.33, 2.18, 1.799], [0.0, 4.361, 1.799], [-8.812, 2.18, 1.799], [-10.071, 4.361, 1.799], [-6.294, 2.18, 1.799], [-7.553, 4.361, 1.799], [-3.777, 2.18, 1.799], [-5.036, 4.361, 1.799], [0.0, 2.907, 2.313], [-1.259, 0.727, 2.313], [-10.071, 2.907, 2.313], [-11.33, 0.727, 2.313], [-7.553, 2.907, 2.313], [-8.812, 0.727, 2.313], [-5.036, 2.907, 2.313], [-6.294, 0.727, 2.313], [-2.518, 2.907, 2.313], [-3.777, 0.727, 2.313], [0.0, 2.908, 3.859], [-1.256, 0.725, 3.853], [-10.067, 2.905, 3.857], [-11.33, 0.724, 3.854], [-7.55, 2.909, 3.862], [-8.809, 0.725, 3.855], [-5.036, 2.907, 3.856], [-6.295, 0.724, 3.853], [-2.518, 2.906, 3.857], [-3.777, 0.727, 3.853], [-3.778, 3.637, 4.362], [-11.324, 3.634, 4.367], [-10.069, 1.448, 4.365], [-5.04, 1.45, 4.363], [-1.259, 3.634, 4.369], [-0.001, 1.451, 4.368], [-2.512, 1.449, 4.365], [-8.812, 3.636, 4.372], [-6.291, 3.636, 4.372], [-7.55, 1.452, 4.37], [-3.774, 3.631, 5.907], [-10.069, 1.456, 5.91], [-5.038, 1.455, 5.908], [-2.514, 1.451, 5.911], [-11.329, 3.635, 5.915], [-0.002, 1.451, 5.917], [-7.548, 1.45, 5.922], [-6.293, 3.637, 5.925], [-8.813, 3.632, 5.924], [-1.258, 3.632, 5.924], [-3.775, 2.178, 6.39], [-11.331, 2.181, 6.4], [-8.81, 2.18, 6.417], [-6.29, 2.188, 6.424], [-10.07, 0.007, 6.426], [-2.523, 4.354, 6.424], [-5.029, 0.0, 6.42], [-7.557, 4.35, 6.436], [-1.259, 2.184, 6.425], [-12.582, 4.352, 6.43], [-3.776, 2.186, 7.915], [-11.33, 2.191, 7.938], [-8.818, 2.191, 7.98], [-6.289, 2.179, 8.006], [-7.555, 0.006, 8.039], [-1.264, 2.169, 8.02], [-5.031, 0.013, 8.033], [-10.074, 0.021, 8.043], [-2.523, 4.368, 8.028], [-0.0, 0.004, 8.034], [-10.087, 2.904, 8.411], [-1.26, 0.733, 8.412], [-5.007, 2.889, 8.434], [-6.307, 0.743, 8.446], [-8.789, 0.762, 8.479], [-2.546, 2.878, 8.468], [-3.766, 0.777, 8.486], [-11.358, 0.775, 8.499], [-12.571, 2.874, 8.494], [-7.559, 2.883, 8.514], [-3.576, 1.949, 10.444], [-11.874, 1.954, 10.496], [-1.415, 4.082, 10.477], [-9.817, 4.113, 10.524], [-5.663, 4.111, 10.512], [-7.75, 1.999, 10.545], [-3.537, 4.075, 12.385], [-11.927, 4.093, 12.424], [-1.455, 1.885, 12.402], [-7.731, 4.175, 12.453], [-5.61, 1.921, 12.438], [-9.851, 1.923, 12.474], [-11.964, 1.899, 14.39], [-7.716, 1.918, 14.41], [-3.525, 1.898, 14.375], [-9.838, 4.098, 14.42], [-5.62, 4.096, 14.406], [-1.449, 4.078, 14.389], [-11.947, 4.097, 16.346], [-7.72, 4.093, 16.345], [-3.532, 4.091, 16.346], [-9.842, 1.917, 16.343], [-5.603, 1.921, 16.35], [-1.46, 1.904, 16.341], [-11.958, 1.92, 18.289], [-7.705, 1.921, 18.286], [-3.532, 1.924, 18.319], [-9.832, 4.095, 18.268], [-5.619, 4.103, 18.296], [-1.453, 4.096, 18.296]]}}], "notes_on_the_results": {"notes": ["the search could add or remove atoms at the chemical potentials given, as if from a reservoir, and the interface energy includes what that gained; had the two crystals been their only source, with pure elements left over, the same cells would give 4.15 J/m², or less if those elements reacted in turn"]}, "run_times": ["structure search with the learned potential PET-MAD (242 atoms): 1,340 s on 16 vCPUs (AMD EPYC).", "r²SCAN relaxation in our DFT code (242 atoms): 790 s on 16 vCPUs (AMD EPYC).", "r²SCAN single point in our DFT code (242 atoms): 793 s on 16 vCPUs (Intel Xeon)."]}